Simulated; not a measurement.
{"formula": "LaAg2BiO2Se2", "space_group": "P4mm", "property": "Seebeck coefficient against doping and temperature", "of": {"carriers": "electrons"}, "method": {"name": "Boltzmann equation at a constant relaxation time, on r²SCAN's bands with spin–orbit coupling", "program": "The DFT code and BoltzTraP2 26.3.1", "known_error": "In our tests on 18 doped crystals with gaps under 1 eV in r²SCAN, it missed 76 measured coefficients by 24 μV/K in the median, and nine in ten by under 100. Our checks add no k-points between the lines that a note describes, so a value can occasionally be off by several times what they show, above all where many bands cross near an edge, as in a supercell."}, "notes": ["The undoped values hang on the gap, and the coefficient above all on the assumption that electrons and holes have the same relaxation time. At 300 K they hold only for a perfect crystal, since a real one's defects can outnumber so few carriers.", "Each mass is that of one parabolic band with as many electrons and the same conductivity or Seebeck coefficient. Those are of the electrons alone, and count the undoped crystal's own among them.", "The values without an axis are for grains of all orientations side by side.", "While one sign of carrier conducts, the coefficient depends on how the relaxation time changes with energy, and not on its length. The second set of values has scattering in proportion to the density of states, which in doped crystals missed measurements by more, nearly always falling short, and sometimes had the wrong sign.", "The highest power factor is sought among the dopings of 10¹⁷ to 10²¹ per cm³ that give the coefficient the carriers' own sign, and leave the Fermi level within 0.5 eV of the gap.", "Doping only moves the Fermi level in the static crystal's bands, which is crude at 10²¹ per cm³. Phonon drag and polarons are left out, and whether the crystal can be so doped or so heated isn't calculated.", "The remaining notes are on the crystal's structure and ground state.", "The ground state's two gaps alone don't show whether spin–orbit coupling has inverted the bands.", "r²SCAN puts Cu's and Ag's filled d levels too high, so such a compound's gap is typically 0.6 to 1.1 eV too narrow, and can close.", "With spin–orbit coupling a gap in r²SCAN is usually too narrow, unless the bands are inverted, so it needn't be nearer the real one than the gap without."], "caution": "Some of these results are doubtful; see the notes after them.", "values": {"net_doping_per_cm3": [1e+18, 1e+19, 1e+20, 1e+21], "seebeck_coefficient_microvolt_per_K": {"300 K": [-318, -138, -39, null], "600 K": [-379, -218, -77, null], "900 K": [-231, -245, -109, null]}, "seebeck_coefficient_with_scattering_by_density_of_states_microvolt_per_K": {"300 K": [-274, -97, -11, null], "600 K": [-345, -164, -30, null], "900 K": [-275, -201, -54, null]}, "seebeck_coefficient_by_axis_microvolt_per_K": {"a": {"300 K": [-319, -138, -40, null], "600 K": [-378, -218, -79, null], "900 K": [-227, -246, -112, null]}, "c": {"300 K": [-312, -136, -31, null], "600 K": [-385, -212, -55, null], "900 K": [-268, -237, -78, null]}}, "conductivity_over_relaxation_time_1e18_per_ohm_m_s": {"300 K": [0.12, 1.2, 9.6, null], "600 K": [0.13, 1.1, 9.3, null], "900 K": [0.52, 1.2, 8.8, null]}, "conductivity_over_relaxation_time_by_axis_1e18_per_ohm_m_s": {"a": {"300 K": [0.16, 1.6, 13, null], "600 K": [0.17, 1.5, 13, null], "900 K": [0.7, 1.6, 12, null]}, "c": {"300 K": [0.043, 0.41, 3.1, null], "600 K": [0.044, 0.38, 2.8, null], "900 K": [0.16, 0.38, 2.5, null]}}, "undoped_seebeck_coefficient_microvolt_per_K": {"300 K": -549, "600 K": -303, "900 K": -215}, "undoped_seebeck_coefficient_with_scattering_by_density_of_states_microvolt_per_K": {"300 K": -914, "600 K": -441, "900 K": -285}, "undoped_seebeck_coefficient_by_axis_microvolt_per_K": {"a": {"300 K": -524, "600 K": -292, "900 K": -209}, "c": {"300 K": -763, "600 K": -402, "900 K": -264}}, "undoped_conductivity_over_relaxation_time_1e18_per_ohm_m_s": {"300 K": 7.3e-05, "600 K": 0.046, "900 K": 0.47}, "undoped_conductivity_over_relaxation_time_by_axis_1e18_per_ohm_m_s": {"a": {"300 K": 9.8e-05, "600 K": 0.062, "900 K": 0.64}, "c": {"300 K": 2.4e-05, "600 K": 0.015, "900 K": 0.14}}, "undoped_carriers_of_each_sign_per_cm3": {"300 K": 500000000000000.0, "600 K": 3.4e+17, "900 K": 3.9e+18}, "fermi_level_above_the_conduction_band_bottom_eV": {"300 K": [-0.03, 0.05, 0.27, null], "600 K": [-0.11, 0.02, 0.25, null], "900 K": [-0.11, -0.03, 0.23, null]}, "conductivity_mass_in_electron_masses": {"300 K": [0.23, 0.23, 0.29, null], "600 K": [0.25, 0.25, 0.3, null], "900 K": [0.27, 0.27, 0.32, null]}, "seebeck_mass_in_electron_masses": {"300 K": [0.25, 0.25, 0.28, null], "600 K": [0.26, 0.26, 0.29, null], "900 K": [0.27, 0.27, 0.29, null]}, "highest_power_factor_over_relaxation_time_1e10_W_per_m_K2_s": {"300 K": 2.3, "600 K": 6.3, "900 K": 11}, "doping_at_that_power_factor_per_cm3": {"300 K": 1e+19, "600 K": 3e+19, "900 K": 6e+19}, "seebeck_coefficient_at_that_power_factor_microvolt_per_K": {"300 K": -133, "600 K": -134, "900 K": -140}, "gap_of_these_bands_eV": 0.54}, "structure": {"cell": {"a": 4.066, "c": 9.49}, "sites": [["Ag", "2c", 0.5, 0, 0], ["La", "1a", 0, 0, 0.3693], ["Bi", "1b", 0.5, 0.5, 0.6255], ["O", "2c", 0.5, 0, 0.5044], ["Se", "1a", 0, 0, 0.8064], ["Se", "1b", 0.5, 0.5, 0.204]], "relaxed_in": "r²SCAN", "starting_structure": "a calculated one from the Open Quantum Materials Database"}, "ground_state": {"method": "r²SCAN", "program": "dft", "energy_above_hull_meV_per_atom": 11, "magnetic_order": "none"}, "notes_on_the_results": {"notes": ["The undoped crystal's own electrons and holes change the coefficient by 10 μV/K or more up to 10¹⁸ per cm³ at 600 K and up to 10¹⁹ at 900 K, and the second set's often at heavier doping and lower temperature too. Those values hang on the gap, and on giving electrons and holes the same relaxation time. r²SCAN usually makes a gap too narrow. HSE06 gives these bands a gap of 0.92 eV.", "The bands have a gap of 0.54 eV, against a gap of 0.74 eV without spin–orbit coupling. r²SCAN puts empty f bands too low and filled ones too high, so these results would be unreliable if the narrow f bands of La lay near a band edge, which this calculation doesn't tell.", "Within 0.3 eV of their bottom, the conduction bands have minima at Z (one valley). Valleys with a barrier of under 15 meV between them count as one. Where two bands cross, the interpolation can make the crossing look like a valley.", "The sums count the calculated bands' states within 1.2 eV of the band edges, with BoltzTraP2's limit on the Fermi function's argument (fd._FD_XMAX) set to 60. For the second set, our script finds the mean squared velocity at each energy in bins of 0.005 meV, on up to eight randomly shifted k-meshes.", "BoltzTraP2 interpolated the bands from 745 k-points that symmetry leaves distinct, and misses further points near the edges by about 1 meV. The crystal's lattice planes lie up to 9.5 Å apart, so each k-point near a band edge was put on a line of 16 across the zone, at right angles to those planes. As a check, the sums were repeated with lines of half as many, and with a Fourier series that is smoother from one line to the next, each time with other random shifts. That changes the given tables of Seebeck coefficients and conductivities by 2% or less, with a coefficient's size taken as at least 86 μV/K and at most 500.", "A null Seebeck coefficient at one doping is where the Fermi level would lie over 0.5 eV beyond the gap, which wasn't calculated."]}, "run_times": {"this_property": ["r²SCAN+SOC single point with band energies, 3 runs (8 atoms, 147 k-points): from 11 s (bands at 40 k-points) to 42 s (bands at 107 k-points) on 16 vCPUs, summing to 83 s.", "r²SCAN+SOC single point with band energies (8 atoms, 147 k-points, bands at 7 k-points): 56 s on 4 vCPUs (Intel Xeon).", "r²SCAN+SOC single point with band energies, 2 runs (8 atoms, 147 k-points): 3.8 min (bands at 248 k-points) and 8.8 min (bands at 249 k-points) on 4 vCPUs (Intel Xeon).", "BoltzTraP2, band interpolation and Boltzmann transport, 3 runs (8 atoms, 10 bands): from 23 s to 39 s (both of those: 745 irreducible k-points) on 4 vCPUs (AMD EPYC), summing to 94 s.", "BoltzTraP2, band interpolation and search for valleys (8 atoms, 10 bands, 254 irreducible k-points): 10 s on 4 vCPUs (AMD EPYC).", "Together these used 83 vCPU-minutes."]}}